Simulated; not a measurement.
{"formula": "Te", "space_group": "P3_121", "property": "point defect", "of": {"defect": "interstitial Li"}, "method": {"name": "HSE06 supercell at one k-point, with the atoms relaxed from where r²SCAN+rVV10 left them after a search in PBEsol, and corrected for its size, with r²SCAN+rVV10's changes of energy in a larger supercell of 117 atoms", "program": "VASP 6.6.1, with our DFT code for the band gap and the permittivities, our DFT code for the step to the valence-band top and the gap's change on relaxing, and pydefect 0.10.1 for the correction", "known_error": "This sort of defect wasn't checked systematically, but donors' levels deeper than 0.1 eV were 0.3 eV from measured ones on average, and anion vacancies' 0.5 eV; those tests had no larger supercell and no relaxation in the hybrid. Any check of this hybrid's levels against measurement, here or in the notes, used r²SCAN's step from the supercell's highest filled level to the valence-band top. None was repeated with the hybrid's own step, which is used here. That step is calculated in our DFT code, and is taken to be the same in VASP."}, "notes": ["Only the nearest neighbours are listed, so longer bonds may be left out.", "A shallow level's depth isn't the hybrid's own, since the model takes its mass and permittivity from the study in r²SCAN.", "The remaining notes are on the crystal's structure and ground state.", "The ground state's two gaps alone don't show whether spin–orbit coupling has inverted the bands.", "With spin–orbit coupling a gap in r²SCAN+rVV10 is usually too narrow, unless the bands are inverted, so it needn't be nearer the real one than the gap without."], "caution": "The crystal's structure or ground state is in some doubt; see the notes after the results.", "values": {"host_band_gap_eV": 0.6, "stable_charges": [1, 0], "transition_levels": [{"charges": "+1/0", "above_valence_band_eV": 0.6, "below_conduction_band_eV": 0.0, "kind": "shallow donor"}]}, "structure": {"cell": {"a": 4.466, "c": 5.949}, "sites": [["Te", "3a", 0.2649, 0, "1/3"]], "relaxed_in": "r²SCAN+rVV10", "starting_structure": "a measured one from the Crystallography Open Database"}, "ground_state": {"method": "r²SCAN+rVV10", "program": "our DFT code", "energy_above_hull_meV_per_atom": 0, "magnetic_order": "none"}, "notes_on_the_results": {"notes": ["Charges from +1 to −1 were calculated, in a supercell of 54 atoms whose images lie 13.4 Å apart. There, at one mean-value k-point, away from Γ, VASP relaxed four defect structures with PBEsol, and then, with r²SCAN+rVV10, the best at each charge that the defect held. A relaxation stops, often at its first step in the second functional, once it is predicted to gain under 4 meV more in the first or 8 meV in the second, and that gain is counted. One that runs out of steps may have up to 50 meV left. The size correction (after Kumagai and Oba) uses a static permittivity of 38 to 54 by axis. Across a direct gap of only 0.34 eV that permittivity may be too large, and so the correction too small.", "VASP then relaxed the perfect cell and three of the defect's structures in HSE06, on the same lattice but without dispersion forces. The perfect cell's atoms moved by up to 0.04 Å, which gained 0.27 eV, and the defect's structures were given the same moves beforehand. The valence-band top is the perfect cell's highest level, moved by HSE06's own step from its k-point to the true top, and the gap of 0.6 eV is HSE06's by our DFT code. These values leave out spin–orbit coupling, which narrows the ground state's gap by 0.18 eV. The step from the perfect cell's highest filled level to the valence-band top is 0.35 eV, by two HSE06 runs in our DFT code: the relaxed perfect supercell at its one k-point, and the crystal's own cell on a k-mesh, with its atoms given that part of the supercell's moves which keeps the crystal's symmetry. Having only one k-point shifts that level, usually downwards through the exact exchange, and counting the step from it cancels that error.", "With r²SCAN+rVV10, VASP also relaxed the states that are stable or nearly so in a larger supercell, of 117 atoms whose images lie 17.2 Å apart, and corrected them likewise. That changed their energies by +0.01 eV at +1. HSE06 wasn't run in that cell, and its energies at those charges are given the same changes.", "As the Fermi level rises through the gap, the defect's charge goes from +1 to 0. (+1/0) is shallow: no deeper state of its electron was found, and a hydrogen-like model with a calculated band mass of 0.11 free-electron masses binds it by under 0.01 eV. No negative state was found to be stable in the gap (though the crossing (+1/−1) lies only 0.16 eV inside the conduction band).", "Counting from the valence-band top, the study from r²SCAN+rVV10's energies, in the same gap, has (+1/0) shallow, under 0.01 eV from the conduction-band bottom by a hydrogen-like model.", "At a charge of +1, it has 8 Te at 2.79 to 3.38 Å.", "At a charge of −1 it can rearrange, but the best such structure that was found misses being stable by 0.32 eV where it comes nearest: it has 7 Te at 2.67 to 3.23 Å.", "The defect's own relaxation in HSE06 gained 0.02 eV at +1, 0.10 eV at 0 and 0.14 eV at −1.", "The remaining notes are on the crystal's structure and ground state.", "Learned potentials relaxed some other structures of this formula and put them higher, and DFT didn't calculate them, so one may still be lower.", "In r²SCAN+rVV10, a gap as narrow as this crystal's is often half the real one, or less."]}, "run_times": {"this_property": ["Our DFT code, r²SCAN single point, 2 runs (3 atoms): 4 s (100 k-points) and 4 s (525 k-points) on 4 vCPUs.", "Our DFT code, r²SCAN single point with band energies, 5 runs (3 atoms): from 6 s (288 k-points, bands at 14 k-points) to 12 s (288 k-points, bands at 132 k-points) on 4 vCPUs, summing to 43 s.", "Our DFT code, HSE06 single point with band energies (3 atoms, 144 k-points, bands at 3 k-points): 27 s on 16 vCPUs (AMD EPYC).", "Our DFT code, r²SCAN DFPT Γ-point phonons, permittivity and Born charges with their ground state (3 atoms, 525 k-points, 972-point k-mesh for the density and further k-points of its own for the field's response): 2.9 min on 4 vCPUs (Intel Xeon Platinum 8259CL).", "pydefect, finite-size charge corrections, 7 runs: 2 to 3 s each on 4 vCPUs (AMD EPYC), summing to 16 s.", "Our DFT code, HSE06 single point of the perfect supercell for the step to the valence-band top (54 atoms, 1 k-point): 18 s on 16 vCPUs (Intel Xeon).", "Our DFT code, HSE06 single point with band edges, on the relaxed atoms, for the step to the valence-band top (3 atoms, 245 k-points): 10 s on 16 vCPUs (Intel Xeon).", "Our DFT code, HSE06 single point with band edges for the step to the valence-band top (3 atoms, 245 k-points): 51 s on 16 vCPUs (Intel Xeon).", "Its runs, timed or not, include those on the perfect crystal, and the semilocal search for the defect's structures."]}}